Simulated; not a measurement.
{"formula": "ErCuGe", "space_group": "P6_3mc", "property": "band gap", "method": {"name": "HSE06, without phonons or spin–orbit coupling", "program": "our DFT code", "known_error": "In our tests HSE06 closed several narrow gaps, of up to 0.3 eV, and an optical one of 0.75 eV. A zero can also be false where the real crystal has a lower symmetry."}, "notes": ["The remaining notes are on the crystal's structure and ground state.", "Er is calculated as trivalent, with its 4f electrons held in the core, so their moment and levels are left out. Its PAW file is pslibrary's, regenerated with an added f projector that was set by agreement with VASP."], "caution": "The crystal's structure or ground state is in some doubt; see the notes after the results.", "structure": {"cell": {"a": 4.21, "c": 7.103}, "sites": [["Er", "2a", 0, 0, 0], ["Cu", "2b", "1/3", "2/3", 0.2109], ["Ge", "2b", "1/3", "2/3", 0.7762]], "relaxed_in": "r²SCAN", "starting_structure": "a calculated one from the Materials Project"}, "values": {"band_gap_eV": 0.0}, "ground_state": {"method": "r²SCAN", "program": "our DFT code", "energy_above_hull_meV_per_atom": 0, "band_gap_eV": 0.0, "magnetic_order_without_4f_moments": "none"}, "notes_on_the_results": {"notes": ["The remaining notes are on the crystal's structure and ground state.", "Only estimates put some other structures of this formula higher, so one may still be lower. They rest partly on a stored DFT result in VASP's r²SCAN, shifted by a fit to the scale of our DFT code's r²SCAN, and partly on structures that a learned potential relaxed, and DFT didn't."]}, "run_times": {"this_property": ["Our DFT code, HSE06 single point with band energies (6 atoms, 196 k-points, bands at 2 k-points): 65 s on 16 vCPUs (AMD EPYC)."]}}